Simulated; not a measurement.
{"formula": "Ag3SbTe3", "space_group": "R3c", "property": "band gap under pressure", "method": {"name": "r²SCAN+rVV10, from cells of slightly less and more volume with the shape and atoms relaxed, at 0 K", "program": "dft", "known_error": "In our tests of r²SCAN on nine mostly stiff crystals without moments, the gap's dE/d ln V was on average 1.0 eV from the measured one and its dE/dP 7 meV per GPa, though a soft crystal's error per GPa can be many times that."}, "notes": ["The slopes leave out spin–orbit coupling, which can change them.", "The remaining notes are on the crystal's structure and ground state.", "r²SCAN+rVV10 puts Cu's and Ag's filled d levels too high, so such a compound's gap is typically 0.6 to 1.1 eV too narrow, and can close."], "caution": "Some of these results are doubtful; see the notes after them.", "values": {"gap_slope_with_pressure_meV_per_GPa": -60.7, "gap_slope_with_log_volume_eV": 2.33, "least_direct_gap_slope_with_log_volume_eV": -0.15, "hydrostatic_bulk_modulus_GPa": 38.3}, "structure": {"cell": {"a": 12.537, "c": 8.785}, "sites": [["Ag", "18b", -0.0221, 0.2848, 0], ["Sb", "6a", 0, 0, 0.4211], ["Te", "18b", 0.219, 0.4438, 0.4193]], "relaxed_in": "r²SCAN+rVV10", "starting_structure": "a guess, made by putting other elements into another crystal's structure, and relaxing or resizing it with learned potentials"}, "ground_state": {"method": "r²SCAN+rVV10", "program": "dft", "energy_above_hull_meV_per_atom": 52, "band_gap_eV": 0.61, "band_gap_with_spin_orbit_eV": 0.57, "magnetic_order": "none"}, "notes_on_the_results": {"notes": ["With 2% less and more volume (steps of 0.02 in ln V), and the shape and atoms relaxed, the pressure changes by +0.80 and −0.73 GPa, which is a bulk modulus of 38.3 GPa. Each 1% of volume changes a by 0.24% and c by 0.52%.", "The r²SCAN+rVV10 gap changes by −49 meV when squeezed and by +44 meV when stretched, so dE/d ln V is 2.33 eV and dE/dP is −60.7 meV per GPa.", "The least direct gap changes by +5 meV when squeezed and by −1 meV when stretched, so its dE/d ln V is −0.15 eV and its dE/dP is 4.0 meV per GPa. The two sides differ, so that slope is rough.", "Its elastic constants didn't settle whether the structure is mechanically stable, and these results are for it with its symmetry kept.", "A slope of under 1 eV in the volume is within the method's error, so even its sign is unsure.", "The remaining notes are on the crystal's structure and ground state.", "The crystal's relaxation moved far from the starting structure.", "Another structure of this formula, one from Alexandria in space group R-3, lies 15 meV per atom below the crystal."]}, "run_times": {"this_property": ["r²SCAN+rVV10 relaxation in a fixed cell, 7 runs (14 atoms, 5×5×5 k-mesh): from 27 s (3 steps) to 46 s (4 steps) on 16 vCPUs (Intel Xeon), summing to 4.6 min.", "r²SCAN+rVV10 single point with band energies (14 atoms, 4×4×4 k-mesh, bands at 16 k-points): 48 s on 4 vCPUs (Intel Xeon).", "r²SCAN+rVV10 single point with band energies, 2 runs (14 atoms, 4×4×4 k-mesh): 10 s (bands at 27 k-points) and 17 s (bands at 16 k-points) on 16 vCPUs (Intel Xeon).", "Together these used 84 vCPU-minutes."]}}